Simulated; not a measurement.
{"series": "Cr through openings in monolayer 1T-ZrS₂", "what_changes": "the opening", "about": "These values are gathered from the members' own records, and the series may have further members that aren't given here. A pair of members is compared in the methods that have both. The methods disagree on it if two put it in opposite orders, each by more than any stated margin, and it's otherwise too close to tell if one is within that margin. Signs are counted likewise. A percentage is null where the mean size is within the margin. Agreement between methods doesn't show that they're right.", "quantities": [{"quantity": "the barrier for one neutral atom to pass through, from where it lands on the upper face (0 where it falls into the opening; a low one can hide a deep trap, as it leaves out the energy to get away), in eV", "methods_and_checks": ["Plane-wave PAW DFT in our DFT code, on a neutral, free-standing sheet. r²SCAN+rVV10 (in TaS₂ and NbS₂, rev-vdW-DF2) relaxed the minima and paths, which the learned potential PET-MAD-S 1.6 proposed, and the other functionals are single points at its structures. The barriers are unchecked, as we found no measured one for a metal's passage through a known opening. Against related measurements, mostly on supported sheets or bulk crystals, r²SCAN+rVV10 missed two of our marks. Taking a top under the free atom's energy plus 0.3 eV as passable, it gave 4 of 5 reported outcomes (3 of them inferred with DFT's help), but not the only one that was blocked, Au at bilayer silica. For K on graphene it gave a binding 46% (0.46 eV) stronger, and a height just over 7% lower, than those on graphite, against marks of 25% and 7%. It met our marks on 6 bond lengths in graphene's holes (1.2% off on average; 4 are EXAFS fits of N-doped carbon powders) and on adatoms' sites and magnetism (5 of 6 right, but not Co's site). The search can miss a lower path or minimum. A second one, with other random starts and twice the effort, moved 5 of 58 random cases' barriers by over 0.1 eV: one down by 0.4 eV (53%), and four up by 8 to 14%. Another learned potential led DFT to a barrier over 0.1 eV lower in 2 of 27 (by 4 to 5%), and to such a deeper minimum in 1 of 28 (by 7% of its binding). Cells about twice as large moved 10 barriers by 0.05 eV on average (1.5% of their mean, but 45% of the smallest), and their binding energies by up to 7%, though the cases that depend most on the k-mesh weren't among them. In 4 cases VASP, on the same structures, differed by up to 0.02 eV in the barrier (at most 8%) and up to 0.13 eV in the binding energy (29% of that one)."], "members": [{"member": "no defect", "note": "In r²SCAN+rVV10 the cell's moment is 4 μB at the upper landing and 2 at the top, so the barrier assumes that the spin changes freely on the way. The finer k-mesh moved r²SCAN+rVV10's barrier from 2.81 to 3.16 eV, so it probably depends on the cell's size too. On that mesh the guest leaves a band partly filled, which at this coverage costs an energy that a lone atom wouldn't pay.", "r²SCAN+rVV10": 3.16, "HSE06+rVV10": 3.36, "rev-vdW-DF2": 2.63, "RPBE": 2.55}, {"member": "one S vacancy in the upper face", "note": "A trap lies on the path, out of which the atom has to climb about 2.0 eV in r²SCAN+rVV10, more than the barrier from above. In r²SCAN+rVV10 the cell's moment is 4 μB at the upper landing and 2 at the top, so the barrier assumes that the spin changes freely on the way.", "r²SCAN+rVV10": 1.76, "HSE06+rVV10": 1.83, "rev-vdW-DF2": 1.34, "RPBE": 1.4}, {"member": "two S vacancies, one in each face and as close as they can be", "r²SCAN+rVV10": 1.48, "HSE06+rVV10": 1.39, "rev-vdW-DF2": 1.05, "RPBE": 1.15}], "agreement": {"margin": 0.1, "all methods": {"on_each_member's_sign": {"agree": 3, "disagree": 0}, "on_each_pair's_order": {"agree": 3, "disagree": 0}}, "HSE06+rVV10 against r²SCAN+rVV10": {"on_each_member's_sign": {"agree": 3, "disagree": 0}, "on_each_pair's_order": {"agree": 3, "disagree": 0}, "mean_difference": 0.06, "mean_absolute_difference_as_percent_of_the_mean_size": 5.6, "mean_absolute_difference_in_changes_between_members_as_percent_of_their_mean_size": 17.3}, "rev-vdW-DF2 against r²SCAN+rVV10": {"on_each_member's_sign": {"agree": 3, "disagree": 0}, "on_each_pair's_order": {"agree": 3, "disagree": 0}, "mean_difference": -0.46, "mean_absolute_difference_as_percent_of_the_mean_size": 21.6, "mean_absolute_difference_in_changes_between_members_as_percent_of_their_mean_size": 6.5}, "RPBE against r²SCAN+rVV10": {"on_each_member's_sign": {"agree": 3, "disagree": 0}, "on_each_pair's_order": {"agree": 3, "disagree": 0}, "mean_difference": -0.433, "mean_absolute_difference_as_percent_of_the_mean_size": 20.3, "mean_absolute_difference_in_changes_between_members_as_percent_of_their_mean_size": 16.7}}}, {"quantity": "the atom's binding energy in the deepest minimum that was found at the opening with the sheet's atoms in their places, from the free atom (positive where it binds), in eV", "methods_and_checks": ["Plane-wave PAW DFT in our DFT code, on a neutral, free-standing sheet. r²SCAN+rVV10 (in TaS₂ and NbS₂, rev-vdW-DF2) relaxed the minima and paths, which the learned potential PET-MAD-S 1.6 proposed, and the other functionals are single points at its structures. The barriers are unchecked, as we found no measured one for a metal's passage through a known opening. Against related measurements, mostly on supported sheets or bulk crystals, r²SCAN+rVV10 missed two of our marks. Taking a top under the free atom's energy plus 0.3 eV as passable, it gave 4 of 5 reported outcomes (3 of them inferred with DFT's help), but not the only one that was blocked, Au at bilayer silica. For K on graphene it gave a binding 46% (0.46 eV) stronger, and a height just over 7% lower, than those on graphite, against marks of 25% and 7%. It met our marks on 6 bond lengths in graphene's holes (1.2% off on average; 4 are EXAFS fits of N-doped carbon powders) and on adatoms' sites and magnetism (5 of 6 right, but not Co's site). The search can miss a lower path or minimum. A second one, with other random starts and twice the effort, moved 5 of 58 random cases' barriers by over 0.1 eV: one down by 0.4 eV (53%), and four up by 8 to 14%. Another learned potential led DFT to a barrier over 0.1 eV lower in 2 of 27 (by 4 to 5%), and to such a deeper minimum in 1 of 28 (by 7% of its binding). Cells about twice as large moved 10 barriers by 0.05 eV on average (1.5% of their mean, but 45% of the smallest), and their binding energies by up to 7%, though the cases that depend most on the k-mesh weren't among them. In 4 cases VASP, on the same structures, differed by up to 0.02 eV in the barrier (at most 8%) and up to 0.13 eV in the binding energy (29% of that one)."], "members": [{"member": "no defect", "note": "The finer k-mesh moved r²SCAN+rVV10's barrier from 2.81 to 3.16 eV, so it probably depends on the cell's size too. On that mesh the guest leaves a band partly filled, which at this coverage costs an energy that a lone atom wouldn't pay.", "r²SCAN+rVV10": 2.77, "HSE06+rVV10": 2.5, "rev-vdW-DF2": 3.01, "RPBE": 2.47}, {"member": "one S vacancy in the upper face", "r²SCAN+rVV10": 2.8, "HSE06+rVV10": 2.51, "rev-vdW-DF2": 3.09, "RPBE": 2.48}, {"member": "two S vacancies, one in each face and as close as they can be", "r²SCAN+rVV10": 2.75, "HSE06+rVV10": 2.56, "rev-vdW-DF2": 2.8, "RPBE": 2.25}], "agreement": {"margin": 0.1, "all methods": {"on_each_member's_sign": {"agree": 3, "disagree": 0}, "on_each_pair's_order": {"agree": 0, "disagree": 0, "too_close_to_tell": 3}}, "HSE06+rVV10 against r²SCAN+rVV10": {"on_each_member's_sign": {"agree": 3, "disagree": 0}, "on_each_pair's_order": {"agree": 0, "disagree": 0, "too_close_to_tell": 3}, "mean_difference": -0.25, "mean_absolute_difference_as_percent_of_the_mean_size": 9.0, "mean_absolute_difference_in_changes_between_members_as_percent_of_their_mean_size": null}, "rev-vdW-DF2 against r²SCAN+rVV10": {"on_each_member's_sign": {"agree": 3, "disagree": 0}, "on_each_pair's_order": {"agree": 0, "disagree": 0, "too_close_to_tell": 3}, "mean_difference": 0.193, "mean_absolute_difference_as_percent_of_the_mean_size": 7.0, "mean_absolute_difference_in_changes_between_members_as_percent_of_their_mean_size": null}, "RPBE against r²SCAN+rVV10": {"on_each_member's_sign": {"agree": 3, "disagree": 0}, "on_each_pair's_order": {"agree": 0, "disagree": 0, "too_close_to_tell": 3}, "mean_difference": -0.373, "mean_absolute_difference_as_percent_of_the_mean_size": 13.5, "mean_absolute_difference_in_changes_between_members_as_percent_of_their_mean_size": null}}}]}